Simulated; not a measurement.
{"formula": "KLiGa2H8", "space_group": "R-3", "property": "relaxed structure and formation energy", "method": {"name": "r²SCAN", "program": "dft", "known_error": "On compounds other than oxides and halides in our tests, it missed measured formation enthalpies by 0.06 eV per atom and volumes by 1.6% on average. Its competing phases and elements may have used any of our builds. Put on one zero, their energies agreed within 0.13 meV per atom in nine of ten, but about one magnetic run in fifty ended in another state."}, "notes": ["A learned potential took the relaxation's first steps, and DFT finished it. No distortion of lower symmetry was looked for, except any that an order of spins or orbitals brings, so the crystal may be unstable against one.", "The hull is built from a list of measured and predicted phases of these elements, in the same method. Most of those were relaxed by a learned potential and then loosely by DFT, which in a few left the potential's cell as it was.", "The formation energy leaves out zero-point energy, which matters with so much hydrogen.", "A label such as H1 counts that element's sites, in the structure's order.", "The formation energy is relative to bcc K, bcc Li, α-Ga and H₂ molecules.", "Our list of phases has no other structure of this formula, so none was compared.", "The gap in r²SCAN is typically 20 to 30% too narrow, by our tests."], "structure": {"cell": {"a": 4.855, "c": 22.716}, "sites": [["K", "3a", 0, 0, 0], ["Li", "3b", 0, 0, 0.5], ["Ga", "6c", 0, 0, 0.2406], ["H", "6c", 0, 0, 0.3109], ["H", "18f", 0.0136, 0.3645, 0.887]], "relaxed_in": "r²SCAN", "before_relaxation": {"source": "a calculated one, made by putting other elements into a structure from the Materials Project or the Crystallography Open Database and relaxing it with the learned potential PET-OMat", "space_group": "R-3", "cell": {"a": 4.898, "c": 23.484}, "sites": [["K", "3a", 0, 0, 0], ["Li", "3b", 0, 0, 0.5], ["Ga", "6c", 0, 0, 0.2392], ["H", "6c", 0, 0, 0.3081], ["H", "18f", 0.0093, 0.3702, 0.8861]]}}, "values": {"formation_energy_eV_per_atom": -0.197, "energy_above_hull_meV_per_atom": 11, "cohesive_energy_eV_per_atom": 2.43, "band_gap_eV": 5.48, "gap_is_direct": false, "least_direct_gap_eV": 5.74, "density_g_per_cm3": 2.08, "volume_Å3_per_atom": 12.88, "magnetic_order": "none", "dimensions_of_bonding": 3, "is_polar": false, "nearest_neighbours_Å": {"Ga–H": 1.58, "Li–H": 2.02, "K–H": 2.85}, "neighbours": {"K": "12 H (6 at 2.85 and 6 at 3.10 Å) [distorted KH₁₂ cuboctahedron]", "Li": "6 H at 2.02 Å [LiH₆ octahedron]", "Ga": "4 H (3 at 1.58 and 1 at 1.60 Å) [GaH₄ tetrahedron]", "H1": "1 Ga at 1.60 Å and 3 K at 2.85 Å", "H2": "1 Ga at 1.58 Å, 1 Li at 2.02 Å and 1 K at 3.10 Å"}, "shortest_distances_of_other_pairs_Å": {"Li–Ga": 3.27, "K–Ga": 3.51}, "lowest_mixture_of_other_formulas": [{"formula": "KGaH4", "space_group": "Pnma", "share_of_atoms": 0.5, "formation_energy_eV_per_atom": -0.255, "structure_is_from": "the Materials Project"}, {"formula": "H2", "share_of_atoms": 0.274}, {"formula": "LiH", "space_group": "Fm-3m", "share_of_atoms": 0.119, "formation_energy_eV_per_atom": -0.468, "structure_is_from": "the Materials Project"}, {"formula": "Li2Ga7", "space_group": "Cm", "share_of_atoms": 0.107, "formation_energy_eV_per_atom": -0.233, "structure_is_from": "the Materials Project"}], "energy_above_that_mixture_meV_per_atom": 11}, "notes_on_the_results": {"notes": ["Through its 6 H, Li shares corners with 6 Ga. Through its 4 H, Ga shares corners with 3 Li. That count leaves out K.", "No moments survive from a start with parallel spins.", "The band gap is indirect, from a point near k = (0.18, −0.17, 0.35) to a point near k = (0.44, −0.43, 1.38). The least direct gap lies at a point near k = (0.34, −0.32, 1.02). Here k is in the reciprocal axes of the conventional cell."]}, "run_times": {"relaxation_and_ground_state": ["r²SCAN single point, 2 runs (12 atoms): 7 s (64 k-points, spin-polarised) and 8 s (256 k-points) on 4 vCPUs (Intel Xeon).", "r²SCAN relaxation (12 atoms, 64 k-points, 6 steps): 16 s on 4 vCPUs (Intel Xeon).", "r²SCAN single point with band energies, 4 runs (12 atoms, 64 k-points): from 6 s (bands at 69 k-points) to 8 s (bands at 38 k-points) on 4 vCPUs (Intel Xeon), summing to 28 s.", "Together these used 3.9 vCPU-minutes."]}}